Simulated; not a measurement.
{"formula": "SrIn2O4", "space_group": "Pnma", "property": "the band gap in LAK, TASK, mTASK or HLE17, semilocal stand-ins for a hybrid", "method": {"name": "a meta-GGA made for gaps, starting from the crystal as relaxed in r²SCAN", "program": "VASP 6.6.1", "settings": {"functional": "HLE17"}, "run_in": "HLE17", "in_general": "Each meta-GGA is self-consistent on the ground state's structure and magnetic order, without spin–orbit coupling. Against measured gaps, our mean signed errors for s–p semiconductors and for insulators over 4.5 eV were: TASK +0.1 and −0.5 eV, mTASK +0.4 and +0.5, LAK −0.2 and −2.4, HLE17 −0.3 and −1.7, and r²SCAN −0.6 and −2.5. All were low for oxides with empty d shells, and TASK averaged −0.7 in oxides and fluorides. VASP gives the levels, and our own scripts find the band edges. Any check in GPAW calls Libxc through a wrapper of our own for LAK and HLE17, and makes some of its PAW files afresh.", "caveats": ["HLE17's authors scaled its exchange and correlation empirically, partly to match semiconductors' measured band gaps, and this crystal may have been among those used."]}, "structure": {"cell": {"a": 9.85, "b": 3.276, "c": 11.531}, "sites": [["Sr", "4c", 0.2442, 0.25, 0.1526], ["In", "4c", 0.0695, 0.25, 0.3887], ["In", "4c", 0.0812, 0.25, 0.8939], ["O", "4c", 0.0805, 0.25, 0.5745], ["O", "4c", 0.2933, 0.25, 0.8334], ["O", "4c", 0.3792, 0.25, 0.5211], ["O", "4c", 0.4773, 0.25, 0.2828]], "relaxed_in": "r²SCAN", "starting_structure": "a measured one from the Crystallography Open Database"}, "values": {"band_gap_in_HLE17_in_eV": 2.76, "excess_of_the_least_direct_gap_over_the_band_gap_in_HLE17_in_eV": 0.08}, "notes_on_the_results": {"notes": ["Band gap in HLE17, by VASP, on the structure that r²SCAN gave: 2.76 eV, indirect, from a point near k = (0.5, 0.17, 0.5) to Γ. The least direct gap is 2.84 eV, at Γ. Here k is in the reciprocal axes of the conventional cell.", "Band gap in r²SCAN itself, by our DFT code in the ground state: 2.59 eV, indirect, from a point near k = (0, 0.19, 0.41) to Γ."]}, "run_times": {"this_calculation": ["VASP, HLE17 ground state and band-edge search (28 atoms, 24 k-points): 40 min on 16 vCPUs (Intel Xeon)."]}}